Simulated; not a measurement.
{"formula": "KLaTe2", "space_group": "R-3m", "property": "point defect", "of": {"defect": "interstitial Te"}, "method": {"name": "r²SCAN+rVV10 supercell at one k-point, searched from several starting structures in PBEsol, corrected for its size, and set against HSE06's band edges", "program": "VASP 6.6.1, with our DFT code for the band edges and the permittivity, and pydefect 0.10.1 for the correction"}, "notes": ["Charges from +2 to −2 were calculated, in a supercell of 48 atoms whose images lie 12.7 Å apart. There, at one mean-value k-point, away from Γ, VASP relaxed 16 defect structures with PBEsol, and then, with r²SCAN+rVV10, the best at each charge that the defect held. A relaxation stops, often at its first step in the second functional, once it is predicted to gain under 4 meV more in the first or 8 meV in the second, and that gain is counted. One that runs out of steps may have up to 50 meV left. The size correction (after Kumagai and Oba) uses a static permittivity of 7.5 to 13.7 by axis.", "The remaining notes are on the crystal's structure and ground state.", "The gap in r²SCAN+rVV10 is typically 20 to 30% too narrow, by our tests.", "With spin–orbit coupling a gap in r²SCAN+rVV10 is usually too narrow, so it needn't be nearer the real one than the gap without."], "caution": "Some of these results are doubtful; see the notes after them.", "structure": {"cell": {"a": 4.686, "c": 24.219}, "sites": [["K", "3a", 0, 0, 0], ["La", "3b", 0, 0, 0.5], ["Te", "6c", 0, 0, 0.2402]], "relaxed_in": "r²SCAN+rVV10", "starting_structure": "a measured one from the Crystallography Open Database"}, "values": {"host_band_gap_eV": 2.2, "stable_charges": [2, 0, -2], "further_charges_may_be_stable": true, "transition_levels": [{"charges": "+2/0", "above_valence_band_eV": 0.25, "below_conduction_band_eV": 1.95}, {"charges": "0/-2", "above_valence_band_eV": 2.15, "below_conduction_band_eV": 0.06}], "formation_energy_with_fermi_level_at_valence_band_top_eV": {"+2": 0.99, "+1": 1.25, "0": 1.49, "-1": 3.89, "-2": 5.79}, "formation_energy_with_fermi_level_in_mid_gap_eV": 1.49, "growth_for_these_energies": {"favours_the_defect": "most", "chemical_potentials_from_elements_at_0_K_eV": {"Te": -0.11}, "in_equilibrium_with": ["solid K₂Te₃ from the Materials Project", "solid KLa₃Te₈ (structure by analogy)"]}, "opposite_growth": {"chemical_potentials_from_elements_at_0_K_eV": {"Te": -2.98}, "in_equilibrium_with": ["solid K₂Te from the Materials Project", "solid LaTe from the Materials Project"], "adds_to_formation_energy_eV": 2.87}, "capture_of_a_carrier": {"charge_before": -2, "captures": "hole", "zero_phonon_line_eV": 1.9, "relaxation_energy_eV": 0.62, "mean_phonon_energy_meV": 14, "huang_rhys_factor": 44.2, "classical_barrier_to_nonradiative_capture_eV": 0.67, "emission_peak_if_radiative_eV": 1.29, "emission_width_at_300_K_eV": 0.43}}, "ground_state": {"method": "r²SCAN+rVV10", "program": "our DFT code", "energy_above_hull_meV_per_atom": 0, "magnetic_order": "none"}, "notes_on_the_results": {"notes": ["Aligned by the mean electrostatic potential, HSE06's valence-band top lies 0.18 eV below r²SCAN+rVV10's, and its conduction-band bottom 0.11 eV above r²SCAN+rVV10's, whose gap is 1.91 eV with the supercell's settings. These values leave out spin–orbit coupling, which narrows the ground state's gap by 0.25 eV. Unless it is said below, a deep level stays put while those edges move, so its depth changes by that edge's shift.", "The level (+2/0) takes more than one electron at once, but there the charge +1 lies 0.01 eV higher, so near that a negative U isn't shown. The level (0/−2) takes more than one electron at once (negative U), and there the charge −1 lies 0.25 eV higher.", "At a charge of −2, it has 1 K at 3.01 Å, 3 La at 3.08 Å and 3 Te at 3.28 Å, and one K atom has moved 0.8 Å away from it. At a charge of 0, it has 2 Te at 2.78 to 3.39 Å, 2 La at 3.06 to 3.33 Å and 1 K at 3.13 Å, and one Te atom has moved 1.4 Å away from it. At a charge of +2, it has 3 Te at 2.90 to 3.06 Å and 2 K at 3.16 to 3.45 Å, and one K atom has moved 1.2 Å away from it.", "From its element at 0 K, whatever else that would form, it costs 0.11 eV less.", "At a charge of −2 the defect can capture a hole from the valence-band top, which frees 1.90 eV. The atoms then move, by 8.5 amu^½ Å in mass-weighted distance, and give 0.62 eV to phonons, so the emission peaks at 1.29 eV. Of that relaxation, 0.14 eV is the correction for the cell's size, mostly for the ions' polarisation beyond it. The motion and its forces are only those within the cell. By the forces that set off that motion, the phonons' mean energy is 14 meV, and so the Huang–Rhys factor is 44. That makes the band 0.22 eV wide at half its height in the cold, and 0.43 eV at 300 K. The two states' parabolas cross 0.67 eV up, which is the classical barrier to capture without light. Any error in HSE06's gap passes into these energies. This capture is at the level (−1/−2), 1.90 eV above the valence-band top and 0.30 eV below the conduction-band bottom. That isn't among the levels above, since the state at a charge of −1 misses being stable by 0.25 eV where it comes nearest. In that state, with one unpaired electron and 58% of the atoms' spin on three Te, it has 3 La at 3.01 to 3.29 Å, 1 K at 3.04 Å and 3 Te at 3.07 to 3.50 Å, and one K atom has moved 0.8 Å away from it. Stiff modes rule the phonons' mean energy, so the Huang–Rhys factor is a lower bound. In our tests in GaN, this method's emission peaks were 0.15 to 0.9 eV too low.", "Much of the conduction-band bottom lies on La, whose 4f levels r²SCAN+rVV10 misplaces, so the defect's levels are less sure than usual. That near the valence-band top, and at so high a charge, (+2/0) may not lie in the gap at all, given the error of the correction for the cell's size. That near the conduction-band bottom, and at so high a charge, (0/−2) may not lie in the gap at all, given the error of the correction for the cell's size. Not every starting structure settled in the search for a distortion that traps a hole at a charge of −2, so a lower state at a charge of −1 may have been missed.", "These further numbers aren't settled. At a charge of −1 the search for a trapped hole found one that is bound by 1.92 eV, but its level reached the gap's other edge, where this method can't follow it. The distortion that traps the hole costs 0.13 eV, so that its light would peak at 0.15 eV.", "The level (0/−2) lies inside r²SCAN's own conduction band, and would leave the gap if it moved with that edge to HSE06's. Each charge's spin was chosen at a k-point that splits degenerate levels, and in PBEsol unless another came close there, so a higher one may be the true one. Only its likeliest places were calculated, so a lower one may have been missed. Only the nearest neighbours are listed, so longer bonds may be left out."], "on_the_method": {"known_error": "This sort of defect wasn't checked systematically, but donors' levels deeper than 0.1 eV were 0.4 eV from measured ones on average, and anion vacancies' 0.6 eV; formation energies were 0.5 eV off for Schottky and Frenkel pairs, nearly all in halides, and a like calculation of neutral oxygen vacancies was 0.8 eV off."}}, "run_times": {"this_property": ["Our DFT code, r²SCAN single point, 2 runs (4 atoms): 5 s (64 k-points) and 7 s (256 k-points) on 4 vCPUs (AMD EPYC).", "Our DFT code, r²SCAN single point with band energies, 2 runs (4 atoms, 64 k-points): 5 s (bands at 13 k-points) and 7 s (bands at 48 k-points) on 4 vCPUs (AMD EPYC).", "Our DFT code, HSE06 single point with band energies (4 atoms, 64 k-points, bands at 1 k-point): 24 s on 16 vCPUs (AMD EPYC).", "Our DFT code, r²SCAN single point with band energies (4 atoms, 108 k-points, bands at 4 k-points): 6 s on 4 vCPUs (AMD EPYC).", "Our DFT code, r²SCAN DFPT Γ-point phonons, permittivity and Born charges with their ground state (4 atoms, 108 k-points, further k-points of its own for the field's response): 29 s on 4 vCPUs (AMD EPYC).", "pydefect, finite-size charge corrections, 25 runs: 2 to 5 s each on 4 vCPUs, summing to 72 s.", "Its runs, timed or not, include those on the perfect crystal, and any on an element, but not those behind its hull of competing phases."]}}